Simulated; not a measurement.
{"formula": "C16H16FNO3", "space_group": "P2_1", "property": "Bader charges", "method": {"name": "r²SCAN+rVV10, with Bader's analysis of the density", "program": "our DFT code", "known_error": "In our tests on over 100 crystals, our DFT code's and VASP's mean charges of an element differed by 0.01 e in the median, and by about 0.3 e at most, in perchlorates, where our DFT code's match a calculation with all the electrons."}, "notes": ["Sites are numbered by element in the order of the structure's list, and are given only where an element's atoms differ by 0.05 e or more.", "A Bader charge is not an oxidation state: in a salt it's usually smaller, and in an alloy it also counts how the atoms share the space.", "Our own script averages the atoms' charges, and gives any maximum of the density on a bond between two like atoms of a non-metal or metalloid to those atoms.", "The remaining notes are on the crystal's structure and ground state.", "In a crystal of molecules, the gap in r²SCAN+rVV10 was typically 35 to 45% narrower than by G₀W₀ in our tests."], "structure": {"cell": {"a": 7.173, "b": 7.89, "c": 12.489, "beta": 105.22}, "sites": [["C", "2a", 0.0157, 0, 0.2161], ["C", "2a", 0.0269, 0.0417, 0.8119], ["C", "2a", 0.053, 0.2174, 0.5573], ["C", "2a", 0.0582, 0.4781, 0.0154], ["C", "2a", 0.1028, 0.462, 0.131], ["C", "2a", 0.1218, 0.1291, 0.6572], ["C", "2a", 0.1779, 0.4042, 0.9571], ["C", "2a", 0.18, 0.2936, 0.505], ["C", "2a", 0.2663, 0.372, 0.1892], ["C", "2a", 0.3218, 0.1118, 0.7013], ["C", "2a", 0.3388, 0.3098, 0.0144], ["C", "2a", 0.376, 0.2758, 0.5527], ["C", "2a", 0.3831, 0.2948, 0.1305], ["C", "2a", 0.38, 0.809, 0.0474], ["C", "2a", 0.4195, 0.6621, 0.7085], ["C", "2a", 0.4504, 0.1846, 0.6491], ["H", "2a", -0.0075, 0.6348, 0.8048], ["H", "2a", 0.0183, 0.9831, 0.303], ["H", "2a", 0.0667, 0.0522, 0.0267], ["H", "2a", 0.102, 0.7289, 0.4771], ["H", "2a", 0.1298, 0.3671, 0.4294], ["H", "2a", 0.1477, 0.946, 0.2016], ["H", "2a", 0.1629, 0.0897, 0.865], ["H", "2a", 0.2976, 0.3629, 0.2786], ["H", "2a", 0.3014, 0.5713, 0.6917], ["H", "2a", 0.2794, 0.8104, 0.9648], ["H", "2a", 0.3182, 0.7353, 0.1032], ["H", "2a", 0.377, 0.0402, 0.777], ["H", "2a", 0.3784, 0.7759, 0.6581], ["H", "2a", 0.3945, 0.669, 0.3195], ["H", "2a", 0.4116, 0.9383, 0.0783], ["H", "2a", 0.4545, 0.1042, 0.3109], ["O", "2a", 0.1508, 0.4124, 0.846], ["O", "2a", 0.4446, 0.2248, 0.956], ["O", "2a", 0.4582, 0.7006, 0.8238], ["N", "2a", 0.0149, 0.558, 0.294], ["F", "2a", 0.5012, 0.3506, 0.5028]], "relaxed_in": "r²SCAN+rVV10", "starting_structure": "a measured one from the Crystallography Open Database"}, "values": {"mean_charges_e": {"C": 0.28, "H": 0.06, "O": -1.15, "N": -1.3, "F": -0.7}, "charges_of_unlike_sites_e": {"C1": 0.46, "C2": 0.7, "C3": -0.03, "C4": -0.03, "C5": -0.01, "C6": 0.42, "C7": 0.56, "C8": -0.02, "C9": -0.03, "C10": -0.02, "C11": 0.6, "C12": 0.44, "C13": 0.53, "C14": 0.44, "C15": 0.45, "C16": 0.01, "H1": 0.05, "H2": 0.06, "H3": 0.06, "H4": 0.07, "H5": 0.12, "H6": 0.03, "H7": 0.08, "H8": 0.08, "H9": 0.06, "H10": 0.04, "H11": 0.04, "H12": 0.07, "H13": 0.06, "H14": 0.09, "H15": 0.06, "H16": 0.03}, "mean_basin_volumes_Å3": {"C": 9.8, "H": 6.4, "O": 13.2, "N": 16.2, "F": 17.0}}, "ground_state": {"method": "r²SCAN+rVV10", "program": "our DFT code", "energy_above_hull_meV_per_atom": 277, "magnetic_order": "none"}, "notes_on_the_results": {"notes": ["The basins leave out 2% of the cell, where the density is under 0.001 electrons per bohr³.", "The remaining notes are on the crystal's structure and ground state.", "Its volume ends 8% smaller than in the measured structure from which it began. The calculation leaves out thermal and zero-point expansion."]}, "run_times": {"this_property": ["Our DFT code, r²SCAN+rVV10 single point with Bader charges (74 atoms, 75 k-points): 36 s on 16 vCPUs (AMD EPYC)."]}}